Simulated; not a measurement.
{"material": "amorphous Zn₅₆Ga₂₉Zr₁₅ oxide", "nominal_atomic_percent": {"Ga": 12.64, "O": 56.43, "Zn": 24.4, "Zr": 6.54}, "how_its_cells_were_made": "The learned potential PET-MAD-S 1.6 cooled 6 melts of about 101 atoms (starting temperature 2900 to 3400 K) at 65 to 74 K/ps, with its pressure corrected to DFT's, to 45% of their starting temperature, and then to 300 K in a few ps. VASP, in r²SCAN+rVV10 without spin, then relaxed each glass's atoms and volume at 0 K. Springs kept the hot anions from pairing. So fast a quench leaves more disorder than a real glass has, and the composition may really crystallise or unmix.", "cell": "Number 1 of 6. One cell's values scatter about the glass's.", "atoms_in_the_cell": {"Ga": 12, "O": 56, "Zn": 24, "Zr": 7}, "structure": {"method": "A learned potential's quench, last relaxed in r²SCAN+rVV10 by our DFT code.", "cubic_cell_side_angstrom": 10.56, "positions_angstrom": {"Ga": [[1.44, 6.3, 4.14], [9.68, 7.53, 1.78], [7.34, 4.27, 9.95], [6.85, 7.1, 0.69], [2.99, 3.94, 3.24], [5.35, 2.14, 0.16], [4.16, 6.49, 5.38], [0.8, 1.12, 10.27], [5.27, 9.43, 6.65], [4.71, 4.16, 7.71], [5.98, 6.71, 8.07], [7.61, 2.63, 2.27]], "O": [[8.93, 6.55, 7.63], [6.39, 3.51, 3.3], [2.79, 7.14, 3.12], [6.83, 1.33, 0.97], [5.06, 1.53, 8.98], [0.09, 4.82, 9.93], [9.14, 9.74, 8.17], [4.65, 9.32, 1.15], [2.31, 6.84, 5.71], [5.67, 6.92, 4.29], [5.79, 3.94, 0.33], [4.14, 8.52, 5.47], [2.92, 4.65, 1.56], [3.43, 2.31, 4.0], [4.48, 5.99, 7.14], [3.23, 0.27, 6.13], [10.23, 1.76, 8.76], [9.29, 3.76, 3.04], [6.5, 8.16, 7.17], [9.67, 0.42, 0.39], [10.23, 8.99, 2.69], [7.69, 2.79, 8.72], [8.06, 5.87, 0.04], [5.61, 7.17, 9.78], [8.87, 1.29, 5.96], [6.18, 0.37, 6.26], [3.83, 1.91, 1.09], [5.37, 6.64, 1.74], [3.07, 9.99, 3.26], [4.03, 9.43, 8.13], [7.67, 8.74, 0.78], [8.2, 6.77, 2.73], [8.4, 8.99, 5.21], [3.65, 4.61, 9.26], [10.31, 6.71, 4.8], [6.01, 3.33, 6.48], [0.51, 1.29, 3.46], [1.55, 10.42, 8.03], [0.35, 6.07, 2.09], [6.21, 9.54, 3.44], [1.47, 7.68, 8.12], [6.56, 5.0, 8.33], [2.83, 7.17, 10.32], [4.18, 4.82, 4.4], [2.1, 2.19, 9.25], [8.53, 3.3, 0.69], [0.88, 2.59, 0.96], [9.12, 4.27, 5.68], [0.84, 9.74, 5.61], [1.83, 10.22, 0.18], [1.43, 4.39, 4.2], [1.2, 4.8, 7.37], [3.5, 2.91, 6.98], [8.37, 1.28, 3.35], [0.87, 2.02, 5.93], [10.19, 7.86, 10.55]], "Zn": [[8.99, 5.45, 3.98], [3.21, 0.15, 1.41], [1.38, 8.57, 9.86], [8.55, 1.69, 10.02], [5.15, 3.0, 4.81], [6.51, 1.69, 7.58], [4.23, 8.57, 9.94], [10.19, 8.68, 4.56], [2.38, 5.99, 8.54], [8.99, 9.35, 10.04], [0.62, 3.47, 8.6], [2.01, 3.68, 6.01], [9.85, 0.27, 2.32], [2.16, 6.52, 1.38], [4.51, 5.55, 0.22], [7.75, 4.14, 6.97], [6.51, 10.09, 1.58], [2.77, 3.29, 0.16], [5.79, 5.31, 3.12], [9.61, 6.39, 9.39], [7.31, 7.95, 4.03], [10.33, 5.8, 6.57], [8.44, 8.32, 7.04], [7.48, 0.17, 4.8]], "Zr": [[4.46, 8.43, 3.08], [2.34, 8.81, 6.71], [10.32, 0.47, 7.18], [10.35, 4.17, 1.24], [3.28, 1.1, 8.0], [9.82, 2.47, 4.64], [2.2, 0.76, 4.46]]}}, "density": {"method": "The volume that VASP's r²SCAN+rVV10 gave after the learned potential's quench.", "known_error": "It was 4% from the measured density (root mean square) in 45 oxide glasses and dense films.", "g_per_cm3": 5.56}, "thermal_conductivity": {"method": "Calculated by the harmonic theory of Allen and Feldman, in r²SCAN+rVV10 without spin, by our plane-wave PAW DFT code. That relaxed the cell's atoms again at its volume, to 0.003 eV/Å, and found its force constants by perturbation theory, at 500 eV and Γ. They were interpolated to 4×4×4 wavevectors, with the long-ranged forces of the Born charges. A mode's diffusivity sums its couplings to the others by the heat flux, and we gave that sum's delta function a Gaussian's standard deviation of 1 meV, which is four spacings of the lower half of the modes. The modes have Bose–Einstein statistics, and the structure is frozen at every temperature. Anharmonicity, the long free paths of sound waves, any electrons' heat and a film's interfaces are left out.", "known_error": "It usually reads low, and it failed its check on films. For about 55 bulk oxide glasses at room temperature, it gave a median 0.8 of the measured value, and 0.65 to 1.1 for eight in ten. About a quarter of those were measured as diffusivities, which we multiplied by our own heat capacities. For 19 oxide and nitride films the median was 0.8 too, but that range was 0.5 to 1.6, and it predicted the changes between one laboratory's films no better than assuming none. In–Zn and In–Ga–Zn oxides read 0.45 to 0.75, and no oxide of Hf or Zr could be checked. Other temperatures are nearly unchecked, and the cold values can be much lower still, as Si₃N₄'s was at 100 K.", "at_300_k_w_per_m_k": 0.868, "along_x_y_and_z_at_300_k_w_per_m_k": [0.803, 0.877, 0.923], "by_temperature_w_per_m_k": {"100 K": 0.476, "150 K": 0.633, "200 K": 0.741, "250 K": 0.816, "300 K": 0.868, "400 K": 0.932, "500 K": 0.966, "600 K": 0.987}}, "dielectric_response": {"method": "Perturbation theory in r²SCAN+rVV10 by our DFT code, on a shifted 2×2×2 mesh, with the ions' part from the harmonic modes at Γ. One soft mode can dominate that part in a cell.", "known_error": "These weren't themselves checked against measurements. In 356 oxide cells both constants were a median 2% above those of a method in VASP, whose static constant erred by about 25% against measured oxides. That one was 1.6 to 1.8 times too high for five of nine films with much La or Zr, and only 0.4 to 0.6 of the four highest measured constants, those of Nb₂O₅, SrTa₂O₆, LaLuO₃ and a bismuth borate.", "electronic_dielectric_constant": 4.08, "static_dielectric_constant": 13.6, "mean_born_charges_e": {"Ga": 2.98, "O": -2.16, "Zn": 2.14, "Zr": 4.87}}, "run_times": ["r²SCAN+rVV10 relaxation, perturbation theory with a field and Allen–Feldman sums in our DFT code (99 atoms): 564 s on 16 vCPUs (AMD EPYC)."]}